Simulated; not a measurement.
{"case": "Ge in place of Si at the interface of TiSi(001) on Si(111)", "method": "The results below are calculated by density functional theory, and not measured. Each follows the name of its functional. The learned potential PET-MAD relaxed 237 starting structures. From its lowest, r²SCAN in our DFT code (PAW, 500 eV, Gaussian smearing of 0.1 eV) relaxed 12 to 0.02 eV/Å on a shifted 3×3 k-mesh, and gave the listed sites' values on 6×6. The slab has a dipole correction. Its two ends are held, at the distance that PET-MAD's relaxation or else the clean cell gave, unless r²SCAN's stress across it was over 0.3 GPa and so reset that. HSE06, also in our DFT code, ran on the whole cell at r²SCAN's structures. Its value is its difference from r²SCAN on 4×4, added to r²SCAN's. Taking that on 3×3 instead moves the energies and shifts that are given by up to 0.01 eV. For 5 of HSE06's sites our DFT code warned that a state with a gap or unpaired electrons might lie lower, which wasn't pursued. Band edges are the bulk crystal's in the same functional, placed in the cell by the potential at its atoms. For the lower density, only each region's lowest site, and any undistorted rival of a distorted one, were relaxed again by r²SCAN in a wider cell, with spin where they had it and values on 3×3. The meshes leave a change of under about 0.03 eV between the densities unresolved. A site has spin only where a moment is given. Nothing has spin–orbit coupling.", "check_against_measurements": "This method failed its check against measurements: r²SCAN missed 14 segregation and partition energies at silicides and germanides by 0.46 eV (root mean square), against 0.28 eV for guessing zero, though nearly all of those rest on one study each and about half weren't at equilibrium. Its shifts at the lowest site missed 22 measured changes in the effective barrier, mostly at unknown densities of dopant, by 0.26 eV, against 0.29 eV for guessing no change, and had the right sign for only 11 of the 15 that were 0.1 eV or more. No measurement tested the segregation energy from the semiconductor's interior, which site is lowest, the barriers themselves, or any value in HSE06 or at the lower density.", "numerical_checks": "In 24 cases at contacts, r²SCAN single points in VASP came within 0.08 eV of our DFT code's for one segregation energy each and any shift, and a finer k-mesh moved those by up to 0.04 eV. A longer search found no lower site for that energy but for a form of Se in Si that only a dense sheet can take. A slab thinner by a fifth moved four dopants' energies at one contact by up to 0.07 eV from the semiconductor's interior and 0.13 eV from the metal's.", "limits": "This is one ordered interface at 0 K, with one dopant atom in each cell. It has no steps, dislocations, vacancies, clusters or second phases, which can dominate a real sample, and nothing tests whether so much of the dopant would dissolve.", "interface": "Calculated figures here are r²SCAN's, unless another method is named. TiSi (FeB type, space group Pnma, with a = 6.51, b = 3.63 and c = 4.99 Å before straining) is laid with its (001) face on Si(111), and its [0 1 0] direction along the semiconductor's [1 0 −1]. The semiconductor has r²SCAN's own lattice, and the contact is strained to fit it, by +6.0% along that direction and +2.5% across it. That leaves it under a mean tension of 7.7 GPa, which a relaxed film lacks. That stress lowers a dopant's energy inside the contact by about 0.24 eV for each 5 Å³ that it adds, and does the opposite for one that shrinks the crystal. This orientation was picked because it fits a small cell, and needn't be the one in which a real film grows. The Si ends in a plane of 4 Si. The next plane has 2 Ti and 2 Si, and the one over it 2 Ti and 2 Si. The bonds from the semiconductor to the contact, up to 1.2 times the sum of the covalent radii, are 10 Si–Ti of 2.65 to 2.97 Å and 2 Si–Si of 2.34 Å. The slab has 29 Å of the semiconductor under 16 Å of the contact. The contact's far face is held on the strained crystal's sites, and is bare. Hydrogen closes every bond of the semiconductor's far face. The learned potential PET-MAD searched over where each crystal ends and how the two lie, with single atoms of Ti and Si added or removed, and r²SCAN relaxed 4 of its lowest structures. The lowest of those was taken. Short anneals with that potential then found no lower arrangement of the same atoms. The search may have missed a lower structure, and kept only abrupt ones, so any mixing or further reaction of the two crystals is left out. The structure wasn't compared with a measured one.", "definitions": "The segregation energy is that of the cell with Ge on the lowest site found at the interface, less that with it on the lowest found in one side's interior, both in place of Si. It is negative where the dopant prefers the interface, which reaches from about 4.4 Å under the boundary to 3.8 Å over it. The boundary is the height at which Si, below, meets TiSi. The energies in sites count from that lowest site at the interface. Every cell is neutral and has one dopant, so in an interior too the dopants form a sheet. Its carriers can pass to the other side, 1 to 2 nm away, so that reference isn't a bulk crystal's at a set Fermi level. The shift is the doped cell's barrier for electrons less the clean cell's, from the electrostatic potential at the deep atoms of each side, so that it includes any band bending in the first 1 to 2 nm. The barrier for holes changes by as much the other way. A barrier lies between the Fermi level and a band edge of bulk Si, and is negative where the Fermi level is in that band. Ge was also tried in place of Ti or as an interstitial, with DFT only where the potential put that near the lowest. Sites that replace different atoms are compared at the chemical potentials that the crystals Si and TiSi set.", "warnings": ["In r²SCAN the fit leaves TiSi under a mean tension of 7.7 GPa, which can move a misfitting dopant's energy there by tenths of an eV from a relaxed film's."], "dopant_density_in_1e14_per_cm2": 1.95, "segregation_energy_eV": {"from the interior of Si": {"r2SCAN": -0.09, "HSE06": -0.09}, "from the interior of TiSi": {"r2SCAN": -0.31, "HSE06": -0.31}}, "electron_barrier_shift_eV": {"r2SCAN": -0.01, "HSE06": -0.01}, "lowest_site_at_the_interface": {"relaxed_in": "r2SCAN", "place": "the first atomic layer of Si", "sort": "in place of Si", "height_over_the_boundary_A": -0.7, "neighbours": "3 Si at 2.42 to 2.48 Å and 2 Ti at 2.74 to 2.99 Å", "replaces_atom": 76}, "partition_energy_eV": {"inside TiSi less inside Si": {"r2SCAN": 0.21, "HSE06": 0.22}}, "barriers_eV": {"r2SCAN": {"clean": {"for electrons": 0.24, "for holes": 0.53}, "doped": {"for electrons": 0.23, "for holes": 0.54}}, "HSE06": {"clean": {"for electrons": 0.35, "for holes": 0.8}, "doped": {"for electrons": 0.34, "for holes": 0.81}}}, "at_a_lower_density_in_r2SCAN": {"dopant_density_in_1e14_per_cm2": 0.49, "segregation_energy_eV": {"from the interior of Si": -0.09, "from the interior of TiSi": -0.31}, "electron_barrier_shift_eV": 0.0, "neighbours_at_the_interface": "3 Si at 2.42 to 2.49 Å and 2 Ti at 2.74 to 3.00 Å"}, "sites": [{"relaxed_in": "r2SCAN", "place": "the interior of Si", "sort": "in place of Si", "height_over_the_boundary_A": -14.4, "neighbours": "4 Si at 2.39 Å", "replaces_atom": 36, "counts_as_the_interface": false, "energy_eV": {"r2SCAN": 0.09, "HSE06": 0.09}}, {"relaxed_in": "r2SCAN", "place": "the sixth atomic layer of Si", "sort": "in place of Si", "height_over_the_boundary_A": -8.1, "neighbours": "4 Si at 2.39 to 2.40 Å", "replaces_atom": 40, "counts_as_the_interface": false, "energy_eV": {"r2SCAN": 0.09}}, {"relaxed_in": "r2SCAN", "place": "the third atomic layer of Si", "sort": "in place of Si", "height_over_the_boundary_A": -4.2, "neighbours": "4 Si at 2.38 to 2.40 Å", "replaces_atom": 70, "counts_as_the_interface": true, "energy_eV": {"r2SCAN": 0.09, "HSE06": 0.08}, "electron_barrier_shift_eV": {"r2SCAN": -0.03, "HSE06": -0.03}}, {"relaxed_in": "r2SCAN", "place": "the second atomic layer of Si", "sort": "in place of Si", "height_over_the_boundary_A": -1.8, "neighbours": "4 Si at 2.38 to 2.44 Å", "replaces_atom": 75, "counts_as_the_interface": true, "energy_eV": {"r2SCAN": 0.09}, "electron_barrier_shift_eV": {"r2SCAN": -0.01}}, {"relaxed_in": "r2SCAN", "place": "the first atomic layer of Si", "sort": "in place of Si", "height_over_the_boundary_A": -0.7, "neighbours": "3 Si at 2.42 to 2.48 Å and 2 Ti at 2.74 to 2.99 Å", "replaces_atom": 76, "counts_as_the_interface": true, "energy_eV": {"r2SCAN": 0.0, "HSE06": 0.0}, "electron_barrier_shift_eV": {"r2SCAN": -0.01, "HSE06": -0.01}}, {"relaxed_in": "r2SCAN", "place": "the first atomic layer of TiSi", "sort": "in place of Si", "height_over_the_boundary_A": 1.0, "neighbours": "1 Si at 2.39 Å and 5 Ti at 2.55 to 2.70 Å", "replaces_atom": 90, "counts_as_the_interface": true, "energy_eV": {"r2SCAN": 0.02, "HSE06": 0.05}, "electron_barrier_shift_eV": {"r2SCAN": 0.0, "HSE06": 0.0}}, {"relaxed_in": "r2SCAN", "place": "the interior of TiSi", "sort": "in place of Si", "height_over_the_boundary_A": 9.2, "neighbours": "2 Si at 2.53 to 2.54 Å and 7 Ti at 2.57 to 2.81 Å", "replaces_atom": 110, "counts_as_the_interface": false, "energy_eV": {"r2SCAN": 0.31, "HSE06": 0.31}}], "change_in_an_electrons_potential_energy": {"about": "In r²SCAN, with the dopant on that lowest site: the median over the other atoms in slices of 4 Å, against the deep atoms of Si.", "height_over_the_boundary_A": [-30, -27, -22, -18, -14, -10, -5, -1, 2, 6, 10, 14, 17], "eV": [0.0, 0.0, 0.0, 0.0, 0.0, 0.0, 0.0, 0.01, 0.02, 0.01, 0.01, 0.01, 0.01]}, "structures": {"about": "Cartesian positions in Å, both relaxed in r²SCAN. The doped one has the lowest site at the interface, and began from PET-MAD's relaxed structure. Atoms count from 1.", "cell": [[7.6993, 0.0, 0.0], [-3.8496, 6.6678, 0.0], [0.0, 0.0, 61.125]], "boundary_z": 38.04, "held_atoms": [1, 2, 8, 9, 15, 16, 22, 23, 29, 30, 31, 32, 119, 120, 121, 122, 137, 138, 139, 140], "clean": ["Si -1.911 3.332 7.995", "Si 0.014 4.444 8.755", "Si 0.013 4.444 11.110", "Si 1.937 5.555 11.896", "Si 1.936 5.555 14.253", "Si -3.839 6.666 15.039", "Si -3.840 6.666 17.397", "Si -3.835 6.666 7.995", "Si 1.939 1.110 8.755", "Si 1.938 1.110 11.110", "Si 3.862 2.221 11.897", "Si 3.861 2.221 14.253", "Si -1.914 3.333 15.040", "Si -1.915 3.333 17.397", "Si 1.939 3.333 7.995", "Si 3.864 4.444 8.755", "Si 3.862 4.443 11.110", "Si -1.913 5.555 11.896", "Si -1.914 5.555 14.253", "Si 0.011 6.666 15.040", "Si 0.010 6.666 17.397", "Si 0.014 6.666 7.995", "Si 5.788 1.110 8.754", "Si 5.787 1.110 11.109", "Si 0.012 2.221 11.896", "Si 0.011 2.221 14.253", "Si 1.935 3.333 15.039", "Si 1.934 3.333 17.397", "H -1.911 3.333 6.500", "H -3.835 6.666 6.500", "H 1.939 3.333 6.500", "H 0.014 6.666 6.500", "Si 1.934 1.110 18.183", "Si 1.933 1.110 20.540", "Si 3.857 2.221 21.327", "Si 3.856 2.220 23.685", "Si -1.919 3.334 24.468", "Si -1.919 3.334 26.824", "Si 0.005 4.440 27.617", "Si 0.004 4.436 29.976", "Si 1.928 5.563 30.738", "Si 0.009 4.444 18.184", "Si 0.008 4.444 20.542", "Si 1.932 5.556 21.327", "Si 1.931 5.556 23.684", "Si -3.844 6.666 24.474", "Si -3.844 6.665 26.832", "Si 1.929 1.114 27.612", "Si 1.929 1.118 29.968", "Si 3.854 2.213 30.777", "Si 5.783 1.110 18.183", "Si 5.782 1.110 20.540", "Si 0.007 2.221 21.327", "Si 0.006 2.220 23.685", "Si 1.931 3.334 24.468", "Si 1.930 3.334 26.824", "Si 3.854 4.440 27.617", "Si 3.854 4.436 29.976", "Si -1.921 5.563 30.738", "Si 3.859 4.444 18.184", "Si 3.858 4.444 20.541", "Si -1.917 5.556 21.327", "Si -1.918 5.556 23.684", "Si 0.006 6.666 24.474", "Si 0.005 6.665 26.832", "Si 5.779 1.114 27.612", "Si 5.779 1.118 29.968", "Si 0.004 2.213 30.777", "Si 1.928 5.552 33.089", "Si 3.853 6.650 33.889", "Si 3.854 6.508 36.248", "Si 1.929 1.112 36.905", "Si 3.853 2.230 33.144", "Si -1.921 3.356 33.908", "Si -1.919 3.413 36.254", "Si 0.005 4.318 37.330", "Si -1.921 5.552 33.089", "Si 0.003 6.650 33.889", "Si 0.005 6.508 36.248", "Si 5.778 1.112 36.905", "Si 0.004 2.230 33.144", "Si 1.928 3.356 33.908", "Si 1.931 3.412 36.254", "Si 3.854 4.318 37.329", "Ti 3.850 0.191 38.874", "Ti 1.938 0.978 41.368", "Ti 1.942 4.368 42.406", "Ti 3.853 3.527 39.925", "Si 0.012 5.848 41.343", "Si 1.928 2.022 39.066", "Si 1.931 5.351 39.881", "Si 3.861 2.545 42.335", "Ti 3.857 0.167 43.737", "Si 1.935 2.013 43.801", "Ti 0.000 0.191 38.874", "Ti 5.788 0.978 41.368", "Ti -1.908 4.368 42.406", "Ti 0.004 3.527 39.925", "Si 3.862 5.848 41.343", "Si 5.778 2.022 39.066", "Si -1.918 5.351 39.881", "Si 0.011 2.545 42.335", "Ti 0.007 0.167 43.737", "Si 5.784 2.013 43.801", "Ti 1.942 1.039 46.177", "Ti 1.941 4.378 47.307", "Ti 3.857 3.505 44.856", "Si 0.013 5.871 46.235", "Si 1.935 5.334 44.803", "Si 3.862 2.540 47.241", "Ti 3.855 0.166 48.613", "Ti 1.939 1.039 51.080", "Ti 1.932 4.351 52.161", "Ti 3.854 3.508 49.744", "Si 0.008 5.880 51.119", "Si 1.933 2.002 48.684", "Si 1.932 5.345 49.681", "Si 3.856 2.541 52.131", "Ti 3.848 0.161 53.492", "Ti 3.848 3.495 54.625", "Si 1.923 2.001 53.554", "Si 1.923 5.335 54.562", "Ti 5.791 1.040 46.176", "Ti -1.909 4.378 47.307", "Ti 0.008 3.505 44.856", "Si 3.863 5.871 46.235", "Si -1.915 5.334 44.803", "Si 0.012 2.540 47.241", "Ti 0.005 0.166 48.613", "Ti 5.789 1.039 51.080", "Ti -1.917 4.351 52.161", "Ti 0.005 3.508 49.744", "Si 3.858 5.880 51.119", "Si 5.782 2.002 48.684", "Si -1.917 5.345 49.681", "Si 0.007 2.541 52.131", "Ti -0.002 0.161 53.492", "Ti -0.002 3.495 54.625", "Si 5.773 2.001 53.554", "Si -1.926 5.335 54.562"], "doped": ["Si -1.911 3.332 7.968", "Si 0.014 4.444 8.727", "Si 0.014 4.442 11.082", "Si 1.938 5.554 11.868", "Si 1.938 5.553 14.225", "Si -3.837 6.664 15.011", "Si -3.838 6.663 17.368", "Si -3.835 6.666 7.968", "Si 1.939 1.110 8.727", "Si 1.939 1.109 11.082", "Si 3.863 2.220 11.868", "Si 3.862 2.219 14.225", "Si -1.913 3.331 15.011", "Si -1.913 3.330 17.368", "Si 1.939 3.333 7.968", "Si 3.864 4.444 8.728", "Si 3.863 4.442 11.082", "Si -1.911 5.554 11.868", "Si -1.912 5.553 14.225", "Si 0.012 6.664 15.011", "Si 0.012 6.663 17.368", "Si 0.014 6.666 7.968", "Si 5.788 1.110 8.727", "Si 5.788 1.109 11.082", "Si 0.013 2.220 11.868", "Si 0.013 2.219 14.225", "Si 1.937 3.331 15.011", "Si 1.937 3.330 17.368", "H -1.911 3.333 6.473", "H -3.835 6.666 6.473", "H 1.939 3.333 6.473", "H 0.014 6.666 6.473", "Si 1.936 1.107 18.154", "Si 1.935 1.106 20.511", "Si 3.860 2.217 21.298", "Si 3.859 2.216 23.656", "Si -1.916 3.329 24.439", "Si -1.916 3.329 26.795", "Si 0.008 4.435 27.588", "Si 0.007 4.430 29.949", "Si 1.931 5.558 30.712", "Si 0.011 4.441 18.154", "Si 0.011 4.440 20.511", "Si 1.935 5.552 21.297", "Si 1.934 5.551 23.654", "Si -3.841 6.661 24.441", "Si -3.842 6.660 26.799", "Si 1.931 1.108 27.581", "Si 1.929 1.110 29.936", "Si 3.856 2.206 30.735", "Si 5.786 1.107 18.154", "Si 5.785 1.107 20.511", "Si 0.010 2.217 21.297", "Si 0.009 2.216 23.655", "Si 1.934 3.329 24.439", "Si 1.933 3.329 26.795", "Si 3.857 4.436 27.586", "Si 3.856 4.432 29.945", "Si -1.919 5.558 30.711", "Si 3.861 4.441 18.154", "Si 3.860 4.440 20.512", "Si -1.915 5.552 21.297", "Si -1.915 5.552 23.654", "Si 0.009 6.661 24.444", "Si 0.008 6.660 26.803", "Si 5.783 1.108 27.581", "Si 5.783 1.111 29.936", "Si 0.006 2.207 30.749", "Si 1.930 5.549 33.065", "Si 3.854 6.644 33.869", "Si 3.854 6.503 36.231", "Si 1.927 1.109 36.894", "Si 3.855 2.222 33.097", "Si -1.926 3.347 33.871", "Si -1.950 3.391 36.212", "Ge 0.005 4.302 37.304", "Si -1.920 5.549 33.064", "Si 0.005 6.650 33.861", "Si 0.005 6.534 36.219", "Si 5.779 1.109 36.894", "Si 0.005 2.222 33.117", "Si 1.935 3.346 33.870", "Si 1.962 3.391 36.212", "Si 3.854 4.310 37.312", "Ti 3.850 0.187 38.869", "Ti 1.935 0.972 41.366", "Ti 1.939 4.363 42.404", "Ti 3.852 3.523 39.914", "Si 0.010 5.842 41.340", "Si 1.930 2.010 39.062", "Si 1.930 5.347 39.884", "Si 3.859 2.540 42.330", "Ti 3.855 0.161 43.734", "Si 1.933 2.007 43.799", "Ti -0.001 0.182 38.868", "Ti 5.786 0.972 41.365", "Ti -1.910 4.362 42.404", "Ti 0.003 3.512 39.929", "Si 3.860 5.842 41.340", "Si 5.774 2.010 39.062", "Si -1.919 5.347 39.884", "Si 0.009 2.538 42.335", "Ti 0.005 0.161 43.735", "Si 5.782 2.007 43.799", "Ti 1.939 1.035 46.176", "Ti 1.938 4.374 47.306", "Ti 3.856 3.499 44.854", "Si 0.011 5.866 46.234", "Si 1.933 5.329 44.801", "Si 3.860 2.536 47.239", "Ti 3.853 0.162 48.613", "Ti 1.937 1.037 51.080", "Ti 1.931 4.350 52.161", "Ti 3.853 3.505 49.744", "Si 0.007 5.878 51.119", "Si 1.931 1.998 48.683", "Si 1.931 5.343 49.680", "Si 3.855 2.540 52.131", "Ti 3.848 0.161 53.492", "Ti 3.848 3.495 54.625", "Si 1.923 2.001 53.555", "Si 1.923 5.335 54.562", "Ti 5.789 1.035 46.175", "Ti -1.911 4.374 47.306", "Ti 0.006 3.499 44.855", "Si 3.861 5.866 46.234", "Si -1.917 5.329 44.801", "Si 0.010 2.535 47.240", "Ti 0.004 0.162 48.613", "Ti 5.787 1.037 51.080", "Ti -1.919 4.349 52.161", "Ti 0.003 3.506 49.744", "Si 3.856 5.878 51.119", "Si 5.780 1.998 48.683", "Si -1.919 5.343 49.680", "Si 0.006 2.540 52.131", "Ti -0.002 0.161 53.492", "Ti -0.002 3.495 54.625", "Si 5.773 2.001 53.555", "Si -1.926 5.335 54.562"]}, "run_times": ["r²SCAN relaxation in our DFT code, 13 runs (140 atoms): 132 to 195 s each on 16 vCPUs (AMD EPYC).", "search of the dopant's sites with the learned potential PET-MAD (140 atoms): 368 s on 16 vCPUs (Intel Xeon).", "r²SCAN single point in our DFT code, 23 runs (140 atoms): 64 to 532 s each on 16 vCPUs (AMD EPYC).", "HSE06 single point in our DFT code, 12 runs (140 atoms): 194 to 346 s each on 32 vCPUs (AMD EPYC).", "r²SCAN relaxation in our DFT code, 4 runs (560 atoms): 638 to 963 s each on 60 vCPUs (Intel Xeon).", "r²SCAN single point in our DFT code, 4 runs (560 atoms): 340 to 842 s each on 60 vCPUs (AMD EPYC, Intel Xeon).", "r²SCAN band edges of a bulk crystal in our DFT code, 2 runs (2 atoms): 5 s each on 16 vCPUs (AMD EPYC).", "HSE06 band edges of a bulk crystal in our DFT code (2 atoms): 7 s on 16 vCPUs (AMD EPYC)."]}